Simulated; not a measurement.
{"formula": "C2H14Mn2N2O10P2", "space_group": "P1", "property": "electric field gradients and quadrupole couplings", "method": {"name": "r²SCAN+U+rVV10 (U = 1.7 eV on Mn)", "program": "dft", "known_error": "In our tests on 74 crystals, none a known magnet or with a U, 83 quadrupole couplings lay typically 10% from the measured ones, but small ones can be far off, and in four salts with nearly degenerate d orbitals Fe's Mössbauer splittings were mostly 1.6 to 3 times too large."}, "notes": ["The gradients are for atoms at rest. Vzz is the tensor's principal value of largest size. A coupling is the size of eQVzz/h, for the isotope's tabulated quadrupole moment Q (Stone, IAEA, INDC(NDS)-0833, 2021). A site's number counts its element's sites in the structure's order.", "The gradients are those of the magnetic state, whose order, uneven filling of the orbitals or slight distortion can give a site a gradient or an asymmetry that the structure's symmetry forbids. Where it makes a site's atoms differ, the largest is given. An NQR line leaves out the hyperfine field of that order, which would split it.", "Our tests had no ²H, and no ¹⁴N in a molecule. Where water or a CH₃, NH₃ or NH₄ group turns, a measured coupling is an average, and can be far smaller.", "The remaining notes are on the crystal's structure and ground state.", "In our tests on oxides of divalent Mn or Ni, the gap in r²SCAN with a U was mostly too narrow, by up to 1.8 eV.", "r²SCAN+U+rVV10 can choose the wrong magnetic order, or give one to a crystal that really has none."], "caution": "Some of these results are doubtful; see the notes after them.", "values": {"sites": {"N1": {"Vzz_1e21_V_per_m2": 3.21, "asymmetry": 0.3, "isotope": "14N", "quadrupole_coupling_size_MHz": 1.59, "highest_NQR_line_MHz": 1.31}, "N2": {"Vzz_1e21_V_per_m2": 3.26, "asymmetry": 0.3, "isotope": "14N", "quadrupole_coupling_size_MHz": 1.61, "highest_NQR_line_MHz": 1.33}, "H1": {"Vzz_1e21_V_per_m2": 3.24, "asymmetry": 0.1, "isotope": "2H", "quadrupole_coupling_size_MHz": 0.224, "highest_NQR_line_MHz": 0.174}, "H2": {"Vzz_1e21_V_per_m2": 2.29, "asymmetry": 0.08, "isotope": "2H", "quadrupole_coupling_size_MHz": 0.158, "highest_NQR_line_MHz": 0.122}, "H3": {"Vzz_1e21_V_per_m2": 2.76, "asymmetry": 0.09, "isotope": "2H", "quadrupole_coupling_size_MHz": 0.19, "highest_NQR_line_MHz": 0.147}, "H4": {"Vzz_1e21_V_per_m2": 3.62, "asymmetry": 0.07, "isotope": "2H", "quadrupole_coupling_size_MHz": 0.25, "highest_NQR_line_MHz": 0.192}, "H5": {"Vzz_1e21_V_per_m2": 2.02, "asymmetry": 0.06, "isotope": "2H", "quadrupole_coupling_size_MHz": 0.139, "highest_NQR_line_MHz": 0.106}, "H6": {"Vzz_1e21_V_per_m2": 2.62, "asymmetry": 0.06, "isotope": "2H", "quadrupole_coupling_size_MHz": 0.181, "highest_NQR_line_MHz": 0.138}, "H7": {"Vzz_1e21_V_per_m2": 2.71, "asymmetry": 0.08, "isotope": "2H", "quadrupole_coupling_size_MHz": 0.187, "highest_NQR_line_MHz": 0.144}, "H8": {"Vzz_1e21_V_per_m2": 3.25, "asymmetry": 0.1, "isotope": "2H", "quadrupole_coupling_size_MHz": 0.224, "highest_NQR_line_MHz": 0.174}, "H9": {"Vzz_1e21_V_per_m2": 2.17, "asymmetry": 0.04, "isotope": "2H", "quadrupole_coupling_size_MHz": 0.15, "highest_NQR_line_MHz": 0.114}, "H10": {"Vzz_1e21_V_per_m2": 2.54, "asymmetry": 0.05, "isotope": "2H", "quadrupole_coupling_size_MHz": 0.175, "highest_NQR_line_MHz": 0.134}, "H11": {"Vzz_1e21_V_per_m2": 3.65, "asymmetry": 0.07, "isotope": "2H", "quadrupole_coupling_size_MHz": 0.252, "highest_NQR_line_MHz": 0.193}, "H12": {"Vzz_1e21_V_per_m2": 2.64, "asymmetry": 0.07, "isotope": "2H", "quadrupole_coupling_size_MHz": 0.182, "highest_NQR_line_MHz": 0.14}, "H13": {"Vzz_1e21_V_per_m2": 1.99, "asymmetry": 0.05, "isotope": "2H", "quadrupole_coupling_size_MHz": 0.137, "highest_NQR_line_MHz": 0.105}, "H14": {"Vzz_1e21_V_per_m2": 2.64, "asymmetry": 0.07, "isotope": "2H", "quadrupole_coupling_size_MHz": 0.182, "highest_NQR_line_MHz": 0.14}, "Mn1": {"Vzz_1e21_V_per_m2": 2.23, "asymmetry": 0.86, "Vzz_axis": "towards a neighbouring O", "isotope": "55Mn", "quadrupole_coupling_size_MHz": 17.8, "highest_NQR_line_MHz": 4.83}, "Mn2": {"Vzz_1e21_V_per_m2": -1.76, "asymmetry": 0.82, "Vzz_axis": "at 41° to its shortest bond (to O)", "isotope": "55Mn", "quadrupole_coupling_size_MHz": 14.0, "highest_NQR_line_MHz": 3.82}, "C1": {"Vzz_1e21_V_per_m2": 3.38, "asymmetry": 0.38}, "C2": {"Vzz_1e21_V_per_m2": 3.32, "asymmetry": 0.35}, "P1": {"Vzz_1e21_V_per_m2": 1.25, "asymmetry": 0.95}, "P2": {"Vzz_1e21_V_per_m2": 1.18, "asymmetry": 0.87}, "O1": {"Vzz_1e21_V_per_m2": 8.41, "asymmetry": 0.16, "isotope": "17O", "quadrupole_coupling_size_MHz": 5.2, "highest_NQR_line_MHz": 1.55}, "O2": {"Vzz_1e21_V_per_m2": 8.16, "asymmetry": 0.24, "isotope": "17O", "quadrupole_coupling_size_MHz": 5.05, "highest_NQR_line_MHz": 1.5}, "O3": {"Vzz_1e21_V_per_m2": 8.51, "asymmetry": 0.39, "isotope": "17O", "quadrupole_coupling_size_MHz": 5.27, "highest_NQR_line_MHz": 1.54}, "O4": {"Vzz_1e21_V_per_m2": -12.3, "asymmetry": 0.88, "isotope": "17O", "quadrupole_coupling_size_MHz": 7.64, "highest_NQR_line_MHz": 2.06}, "O5": {"Vzz_1e21_V_per_m2": 8.06, "asymmetry": 0.1, "isotope": "17O", "quadrupole_coupling_size_MHz": 4.99, "highest_NQR_line_MHz": 1.49}, "O6": {"Vzz_1e21_V_per_m2": 8.53, "asymmetry": 0.15, "isotope": "17O", "quadrupole_coupling_size_MHz": 5.28, "highest_NQR_line_MHz": 1.58}, "O7": {"Vzz_1e21_V_per_m2": 8.09, "asymmetry": 0.29, "isotope": "17O", "quadrupole_coupling_size_MHz": 5.01, "highest_NQR_line_MHz": 1.48}, "O8": {"Vzz_1e21_V_per_m2": 8.47, "asymmetry": 0.36, "isotope": "17O", "quadrupole_coupling_size_MHz": 5.24, "highest_NQR_line_MHz": 1.53}, "O9": {"Vzz_1e21_V_per_m2": -12.3, "asymmetry": 0.88, "isotope": "17O", "quadrupole_coupling_size_MHz": 7.63, "highest_NQR_line_MHz": 2.06}, "O10": {"Vzz_1e21_V_per_m2": 8.12, "asymmetry": 0.15, "isotope": "17O", "quadrupole_coupling_size_MHz": 5.03, "highest_NQR_line_MHz": 1.5}}}, "structure": {"cell": {"a": 4.886, "b": 5.759, "c": 9.879, "alpha": 77.82, "beta": 87.87, "gamma": 85.13}, "sites": [["N", "1a", 0, 0, 0], ["N", "1a", 0.4366, 0.487, 0.9043], ["H", "1a", 0.06, 0.4513, 0.281], ["H", "1a", 0.1515, 0.0295, 0.0651], ["H", "1a", 0.2885, 0.4648, 0.8372], ["H", "1a", 0.4391, 0.0925, 0.6361], ["H", "1a", 0.4407, 0.3413, 0.9892], ["H", "1a", 0.453, 0.6863, 0.0588], ["H", "1a", 0.4763, 0.8533, 0.8857], ["H", "1a", 0.5528, 0.8353, 0.6187], ["H", "1a", 0.6279, 0.4757, 0.8531], ["H", "1a", 0.8102, 1.0078, 0.0505], ["H", "1a", 0.9563, 0.7199, 0.2761], ["H", "1a", 0.9631, 0.6326, 0.0238], ["H", "1a", 0.9907, 0.1434, 0.9136], ["H", "1a", 0.9896, 0.7927, 0.8489], ["Mn", "1a", 0.0677, 0.9798, 0.4753], ["Mn", "1a", 0.5675, 0.4937, 0.4297], ["C", "1a", 0.0657, 0.7725, 0.9536], ["C", "1a", 0.3742, 0.7113, 0.9543], ["P", "1a", 0.5118, 0.0617, 0.2702], ["P", "1a", 0.9946, 0.4323, 0.634], ["O", "1a", 0.3051, 0.4273, 0.6077], ["O", "1a", 0.3602, 0.2651, 0.3323], ["O", "1a", 0.3764, 0.8314, 0.3441], ["O", "1a", 0.3859, 0.9317, 0.6387], ["O", "1a", 0.4677, 0.1018, 0.1133], ["O", "1a", 0.8192, 0.0399, 0.2979], ["O", "1a", 0.8501, 0.6786, 0.566], ["O", "1a", 0.866, 0.2495, 0.5646], ["O", "1a", 0.8974, 0.5665, 0.2661], ["O", "1a", 0.9373, 0.3821, 0.7911]], "relaxed_in": "r²SCAN+U+rVV10 (U = 1.7 eV on Mn)", "starting_structure": "a measured one from the Crystallography Open Database"}, "ground_state": {"method": "r²SCAN+U+rVV10", "program": "dft", "energy_above_hull_meV_per_atom": 42, "magnetic_order": "ferrimagnetic"}, "notes_on_the_results": {"notes": ["By Löwdin's projections, Mn1's d orbitals hold 5.21 electrons, and dxy + dx²−y² − (dxz + dyz)/2 − dz² is +0.01, with z along the axis of Vzz; Mn2's d orbitals hold 5.21 electrons, and dxy + dx²−y² − (dxz + dyz)/2 − dz² is −0.01, with z along the axis of Vzz. These counts move charge from anions to cations, so they compare only between sites with like neighbours, and to about 0.03 electron. A positive imbalance makes Vzz more positive, but uneven p orbitals, which aren't counted, often outweigh it.", "Where the asymmetry is near 1, Vzz's sign and axis say little.", "The remaining notes are on the crystal's structure and ground state.", "Its opposed Mn moments are equal, as in an antiferromagnet, and it counts as ferrimagnetic only because no symmetry relates their sites."]}, "run_times": {"this_property": ["r²SCAN+U+rVV10 single point with electric field gradients (32 atoms, 168 k-points, spin-polarised): 92 s on 16 vCPUs (AMD EPYC).", "r²SCAN+U+rVV10 single point (32 atoms, 168 k-points, spin-polarised): 99 s on 16 vCPUs (AMD EPYC).", "Together these used 51 vCPU-minutes."]}}